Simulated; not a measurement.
{"formula": "BiS2", "space_group": "C2/m", "property": "refractive index and optical absorption", "method": {"name": "r²SCAN with spin–orbit coupling, by independent particles, with the shift that would give HSE06's gap without the coupling, and without excitons, local fields or phonons", "program": "dft", "known_error": "In our tests it missed 15 measured gaps of compounds of Tl, Pb or Bi by 0.4 eV on average, mostly too low, and eight refractive indices were 4% too high."}, "notes": ["Each transition is smeared by 0.1 eV, which limits how well an onset is placed.", "Local fields would lower the index and the absorption most for light polarised perpendicular to its layers. In our tests on four layered semiconductors, that index less the one within the layers was 0.2 to 0.6 too high, so a large birefringence may be half the real one, and a small one many times too small or of the wrong sign.", "The remaining notes are on the crystal's structure and ground state.", "Without spin–orbit coupling, the gap in r²SCAN+rVV10 of a compound of Pb, Bi or Po can be far wider than the real one, as it is in PbTe and Bi₂Te₃.", "With spin–orbit coupling a gap in r²SCAN+rVV10 is usually too narrow, so it needn't be nearer the real one than the gap without."], "values": {"refractive_index_at_long_wavelengths": 3.63, "electronic_permittivity": 13.2, "refractive_index_at_589_nm": 4.53, "refractive_index_at_589_nm_by_polarisation": {"perpendicular to the ab plane": 3.95, "along b": 4.47, "along a": 5.17}, "birefringence_at_long_wavelengths": 0.579, "birefringence_at_589_nm": 1.216, "abbe_number": null, "onset_of_direct_absorption_at_1_per_μm_eV": 1.4, "onset_above_band_gap_eV": 0.13, "onset_of_direct_absorption_at_10_per_μm_eV": 1.72, "direct_absorption_at_589_nm_per_μm": 25, "efficiency_of_an_ideal_solar_cell_0.5_μm_thick_by_direct_absorption_percent": 30.5}, "structure": {"cell": {"a": 15.835, "b": 4.021, "c": 11.404, "beta": 127.47}, "sites": [["Bi", "4i", 0.1053, 0, 0.3844], ["Bi", "4i", 0.203, 0, 0.1047], ["S", "4i", 0.1565, 0, 0.841], ["S", "4i", 0.2866, 0, 0.6509], ["S", "4i", 0.4229, 0, 0.4653], ["S", "4i", 0.4642, 0, 0.052]], "relaxed_in": "r²SCAN+rVV10", "starting_structure": "a calculated one from the Materials Project"}, "ground_state": {"method": "r²SCAN+rVV10", "program": "dft", "energy_above_hull_meV_per_atom": 11, "magnetic_order": "none"}, "notes_on_the_results": {"notes": ["Every transition is moved up by 0.33 eV, which without the coupling would make the least direct gap 1.91 eV, as in HSE06. The coupling narrows r²SCAN's least direct gap by 0.62 eV, to 0.96 eV, which the shift makes 1.29 eV. It narrows r²SCAN's band gap by 0.41 eV, and the same change turns the 1.69 eV in HSE06 into 1.28 eV.", "Some polarisation reaches 1 per μm at 1.32 eV, and at 1.47 eV all of them do, a spread of 0.15 eV.", "Up to 8 eV, the mean ε₂, smoothed, has a peak of 15 at 2.6 eV.", "Light of 589 nm lies above the direct gap, so the index there is the real part of a complex one, which we haven't tested and which can change fast with the wavelength. The mean index doesn't rise from 656 nm to 486, where it is 4.61 and 3.98, so it has no Abbe number.", "Sunlight (AM1.5G) offers 36.5 mA/cm² above the band gap of 1.28 eV, of which a film 500 nm thick on a mirror, with no reflection at its front, absorbs 33.8. With only the radiative loss of a perfect absorber with that gap, a film's efficiency would be 30.5%.", "Without the coupling, by the same functional and shift, absorption would reach 1 per μm at 1.91 eV, which is 0.22 eV above its band gap of 1.69 eV; the spread between polarisations would be 0.13 eV; at 589 nm the absorption would be 7.4 per μm and the index 4.40; a film's efficiency would be 21.0%."]}, "run_times": {"this_property": ["r²SCAN single point, 2 runs (12 atoms): 10 s (40 k-points) and 14 s (135 k-points) on 4 vCPUs.", "r²SCAN single point with band energies, 3 runs (12 atoms, 40 k-points): from 8 s (bands at 63 k-points) to 10 s (bands at 68 k-points) on 16 vCPUs (Intel Xeon), summing to 28 s.", "r²SCAN single point with band energies (12 atoms, 40 k-points, bands at 26 k-points): 11 s on 4 vCPUs (AMD EPYC).", "HSE06 single point with band energies (12 atoms, 81 k-points, bands at 7 k-points): 3.5 min on 16 vCPUs (Intel Xeon).", "r²SCAN+SOC single point with band energies (12 atoms, 40 k-points, with a search for the band edges): 2.6 min on 16 vCPUs (AMD EPYC).", "r²SCAN+SOC single point with independent-particle optics (12 atoms, 48 k-points, 384-point k-mesh for the optics, 108 empty bands): 9.2 min on 16 vCPUs (AMD EPYC).", "r²SCAN single point with independent-particle optics (12 atoms, 48 k-points, 384-point k-mesh for the optics, 54 empty bands): 53 s on 16 vCPUs (Intel Xeon).", "r²SCAN single point with independent-particle optics (12 atoms, 81 k-points, 54 empty bands): 20 min on 4 vCPUs (AMD EPYC).", "Together these used 5.8 vCPU-hours."]}}